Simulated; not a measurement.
{"formula": "ZrBe2", "space_group": "P6/mmm", "property": "dilute substitutional solute", "of": {"solute": "Mn"}, "method": {"name": "r²SCAN supercell, relaxed in a fixed cell and corrected for its strain", "program": "dft", "known_error": "In pure non-magnetic metals, plain r²SCAN missed 22 measured heats of solution by 0.13 eV on average and up to 0.5, 32 changes of volume by 0.6 Å³ and up to 3.8, with transition metals' the worst, and 18 bindings with a vacancy by 0.07 eV and up to 0.2, and all three heats at saturation were 0.3 to 0.7 eV too high; no compound was checked."}, "notes": ["One atom of Mn took the place of one of Be or Zr in a supercell of 48 atoms that repeats every 9.3 Å, and the atoms were relaxed in the fixed cell. Each of two unlike sites was calculated."], "caution": "Some of these results are doubtful; see the notes after them.", "structure": {"cell": {"a": 3.816, "c": 3.247}, "sites": [["Zr", "1a", 0, 0, 0], ["Be", "2d", "1/3", "2/3", 0.5]], "relaxed_in": "r²SCAN", "starting_structure": "a calculated one from the Materials Project"}, "values": {"replaces": "Be", "heat_of_solution_from_its_element_eV": 0.52, "chemical_potential_of_the_replaced_atom_for_that_heat_from_its_element_eV": -0.31, "heat_of_solution_at_saturation_eV": 0.78, "change_of_volume_Å3_per_solute_atom": 5.5, "solute_moment_μB": 2.9}, "ground_state": {"method": "r²SCAN", "program": "dft", "energy_above_hull_meV_per_atom": 23, "magnetic_order": "none"}, "notes_on_the_results": {"notes": ["Another defect let the crystal relax to a form that is 5 meV per atom lower, so the crystal may be unstable, though in a metal so small a gain may come from the sampling of k-points.", "Its heat of solution on Be is 0.52 eV, counted from antiferromagnetic δ-Mn (space group Im-3m, lower in r²SCAN than its usual form). By these energies the host lies above a mixture of other phases, and so can't grow in equilibrium. The conditions that those would set stand in for its growth, with a chemical potential, counted from the element at 0 K, of −0.31 eV for Be. The heat would be 1.18 eV on Zr. At saturation the heat on Be is 0.78 eV, with chemical potentials, counted from the elements at 0 K, of −0.26 eV for Mn and −0.31 eV for Be, in equilibrium with elemental Zr, solid ZrBe₅ from the Materials Project and solid ZrMn₂ from the Materials Project. The higher the heat at saturation, the less dissolves. The host lies 23 meV per atom above its competing phases of other formulas, and is taken as level with them for the chemical potentials, which is a convention: setting them by the host and some of those phases could move a heat by many times that much.", "With the Mn on Be, relaxing moves the nearest atoms: 3 Be by 0.09 Å outwards. The Mn stays on the site, and as nearest neighbours has 3 Be at 2.29 Å. By the cell's stress and the host's bulk modulus, each atom of Mn would swell the crystal by 5.5 Å³, or 40% of a mean atom's volume. For the fixed cell's strain, 0.01 eV has been taken off its energy there. The Mn has a moment of 2.92 μB. A real solute's may fluctuate or be screened, which this calculation can't show, and its size and heat depend on it. The cell has a net moment of 3.02 μB, along the solute's.", "On Zr the Mn would change the volume by −8.1 Å³, has a moment of 3.79 μB, and has 12 Be at 2.70 Å and 2 Zr at 3.26 Å.", "No site between the atoms was calculated. Each cell was relaxed again after the Mn had been pushed 0.3 Å off its place, so that no symmetry could hold it. That gained no more than 0.02 eV. A lower form may still have been missed. Zero-point motion and the entropy of vibrations are left out.", "The remaining notes are on the crystal's structure and ground state.", "Learned potentials relaxed some other structures of this formula and put them higher, and DFT didn't calculate them, so one may still be lower."]}, "run_times": {"this_property": ["Choice of a supercell: 2 s on 16 vCPUs (AMD EPYC).", "r²SCAN single point, 7 runs: from 12 s (3 atoms, 3,920 k-points) to 2.2 min (48 atoms, 245 k-points, spin-polarised) on 16 vCPUs (Intel Xeon), summing to 6.2 min.", "r²SCAN relaxation in a fixed cell, 8 runs (48 atoms, 3×3×3 k-mesh): from 16 s (4 steps) to 2.1 min (spin-polarised, 5 steps) on 16 vCPUs (Intel Xeon), summing to 7.9 min.", "Together these used 3.8 vCPU-hours.", "Its runs, timed or not, include those on the perfect crystal, but not any shared ones behind its elements' energies and its competing phases."]}}